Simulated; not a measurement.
{"formula": "Li4ZnReO6", "space_group": "C2", "property": "Bader charges", "method": {"name": "r²SCAN, with Bader's analysis of the density", "program": "our DFT code", "known_error": "In our tests on over 100 crystals, our DFT code's and VASP's mean charges of an element differed by 0.01 e in the median, and by about 0.3 e at most, in perchlorates, where our DFT code's match a calculation with all the electrons."}, "notes": ["Sites are numbered by element in the order of the structure's list, and are given only where an element's atoms differ by 0.05 e or more.", "A Bader charge is not an oxidation state: in a salt it's usually smaller, and in an alloy it also counts how the atoms share the space.", "Our own script averages the atoms' charges, and gives any maximum of the density on a bond between two like atoms of a non-metal or metalloid to those atoms.", "The values leave out spin–orbit coupling.", "The remaining notes are on the crystal's structure and ground state.", "The magnetic orders were compared without spin–orbit coupling, which is strong on Re, and can change which is lowest.", "r²SCAN can choose the wrong magnetic order, or give one to a crystal that really has none."], "caution": "The crystal's structure or ground state is in some doubt; see the notes after the results.", "structure": {"cell": {"a": 5.097, "b": 8.951, "c": 5.043, "beta": 109.4}, "sites": [["Li", "2a", 0, 0, 0], ["Li", "2a", 0, 0.314, 0], ["Li", "2a", 0, 0.6767, 0], ["Li", "2b", 0, 0.17, 0.5], ["Zn", "2b", 0, 0.8265, 0.5], ["Re", "2b", 0, 0.4985, 0.5], ["O", "4c", 0.2273, 0.4973, 0.2757], ["O", "4c", 0.2306, 0.6542, 0.7383], ["O", "4c", 0.2357, 0.3439, 0.7382]], "relaxed_in": "r²SCAN", "starting_structure": "a calculated one from the Open Quantum Materials Database"}, "values": {"mean_charges_e": {"Li": 0.9, "Zn": 1.34, "Re": 2.81, "O": -1.3}, "charges_of_unlike_sites_e": {"O1": -1.23, "O2": -1.32, "O3": -1.33}, "mean_basin_volumes_Å3": {"Li": 2.9, "Zn": 8.4, "Re": 9.2, "O": 13.2}}, "ground_state": {"method": "r²SCAN", "program": "our DFT code", "energy_above_hull_meV_per_atom": 56, "magnetic_order": "antiferromagnetic"}, "notes_on_the_results": {"notes": ["The remaining notes are on the crystal's structure and ground state.", "Without a U, the gap in r²SCAN of a compound with moments on an open d shell can be several times too narrow."]}, "run_times": {"this_property": ["Our DFT code, r²SCAN single point with Bader charges (24 atoms, 225 k-points, spin-polarised): 44 s on 16 vCPUs (Intel Xeon)."]}}